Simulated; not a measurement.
{"formula": "C12H10Br2CdN4S2", "space_group": "C2/c", "property": "refractive index and optical absorption", "method": {"name": "r²SCAN+rVV10 by independent particles, moved to HSE06's gap, without excitons, local fields, phonons or spin–orbit coupling", "program": "dft", "known_error": "In our tests on 54 crystals with direct gaps over 1.2 eV, it missed the refractive index measured below the gap by 3% on average, while Abbe numbers were about a quarter too high, and absorption near the edge was often only half the measured."}, "notes": ["Local fields would lower the index and the absorption most for light polarised perpendicular to its chains.", "The onsets share the error of HSE06's gap. In our tests on 150 semiconductors to which it gave 1 to 4 eV, HSE06 missed the measured gap by 0.3 eV on average, and was up to about 1 eV too narrow in ionic ones.", "Coordinates of k are in the reciprocal axes of the conventional cell.", "The remaining notes are on the crystal's structure and ground state.", "The gap in r²SCAN+rVV10 is typically 20 to 30% too narrow, by our tests."], "structure": {"cell": {"a": 11.811, "b": 18.169, "c": 7.158, "beta": 99.22}, "sites": [["Cd", "4e", 0, 0.0511, 0.25], ["C", "4e", 0, 0.5498, 0.25], ["C", "4e", 0, 0.6309, 0.25], ["C", "8f", 0.097, 0.4345, 0.2298], ["C", "8f", 0.0999, 0.2541, 0.7999], ["C", "8f", 0.099, 0.4896, 0.7279], ["C", "8f", 0.1023, 0.3298, 0.8001], ["C", "8f", 0.1411, 0.2124, 0.3209], ["N", "4e", 0, 0.3992, 0.25], ["N", "4e", 0, 0.781, 0.25], ["N", "8f", 0.1317, 0.267, 0.2325], ["H", "4e", 0, 0.3422, 0.25], ["H", "4e", 0, 0.8375, 0.25], ["H", "8f", 0.1698, 0.4001, 0.2156], ["H", "8f", 0.1753, 0.2202, 0.8366], ["H", "8f", 0.1778, 0.4624, 0.7074], ["H", "8f", 0.1835, 0.3573, 0.8439], ["S", "8f", 0.1568, 0.1361, 0.4459], ["Br", "8f", 0.1319, 0.0595, 0.948]], "relaxed_in": "r²SCAN+rVV10", "starting_structure": "a measured one from the Crystallography Open Database"}, "values": {"refractive_index_at_long_wavelengths": 1.96, "electronic_permittivity": 3.83, "refractive_index_at_589_nm": 2.08, "refractive_index_at_589_nm_by_polarisation": {"at 5° from c": 1.86, "nearly perpendicular to the bc plane": 2.05, "along b": 2.3}, "birefringence_at_long_wavelengths": 0.354, "birefringence_at_589_nm": 0.44, "abbe_number": null, "onset_of_direct_absorption_at_1_per_μm_eV": 2.24, "onset_above_band_gap_eV": 0.07, "onset_of_direct_absorption_at_10_per_μm_eV": 4.27, "direct_absorption_at_589_nm_per_μm": 0, "efficiency_of_an_ideal_solar_cell_0.5_μm_thick_by_direct_absorption_percent": 14.3}, "ground_state": {"method": "r²SCAN+rVV10", "program": "dft", "energy_above_hull_meV_per_atom": 236, "magnetic_order": "none"}, "notes_on_the_results": {"notes": ["Every transition is moved up by 0.69 eV, which makes the least direct gap 2.22 eV, as in HSE06. The band gap in HSE06 is 2.17 eV, and without phonons nothing is absorbed between the two.", "The transition across r²SCAN+rVV10's least direct gap, at a point near k = (0.4, 0, −0.28), is weak: its Kane energy 2|p|²/m is 0.03 eV, as a mean over polarisations. That is summed over the 2 transitions within about 0.03 eV of the lowest. The first transition at that point whose mean Kane energy is 1 eV or more lies 2.34 eV higher.", "Some polarisation reaches 1 per μm at 2.22 eV, and at 2.43 eV all of them do, a spread of 0.21 eV. The first polarisation lies along b and the last at 28° from a, 90° apart. In between, the strongest absorption falls back to 2.0 per μm, at 2.36 eV.", "Up to 9 eV, the mean ε₂, smoothed by 0.1 eV, has peaks of 0.66 at 2.5 eV, 3.5 at 4.6 eV, 7.6 at 6.5 eV and 2.9 at 8.0 eV.", "The mean index doesn't rise from 656 nm to 486, where it is 2.04 and 2.04, so it has no Abbe number.", "Sunlight (AM1.5G) offers 11.1 mA/cm² above the band gap of 2.17 eV, of which a film 500 nm thick on a mirror, with no reflection at its front, absorbs 8.3. With only the radiative loss of a perfect absorber with that gap, a film's efficiency would be 14.3%."]}, "run_times": {"this_property": ["HSE06 single point with band energies (62 atoms, 16 k-points, bands at 5 k-points): 46 s on 32 vCPUs (AMD EPYC).", "r²SCAN+rVV10 single point with independent-particle optics (62 atoms, 24 k-points, 12-point k-mesh for the optics, 293 bands, k·p interpolation between the k-points): 49 s on 16 vCPUs (AMD EPYC).", "r²SCAN+rVV10 single point with independent-particle optics (62 atoms, 24 k-points, 1 k-point for the optics, 84 empty bands): 34 s on 16 vCPUs (AMD EPYC).", "Together these used 47 vCPU-minutes."]}}